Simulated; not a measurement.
{"formula": "BiOCl", "space_group": "P4/nmm", "property": "relaxed structure and ground state", "method": {"name": "vdW-DF3-opt2", "program": "VASP 6.6.1", "in_general": "The crystal is relaxed with density functional theory in VASP, a plane-wave PAW code, using vdW-DF3-opt2, a nonlocal van der Waals functional, with spin. DFT starts from a learned potential's guess (PET-MAD or PET-OMat) where that lies near the starting structure, and from the starting structure too where the guess goes far. A few collinear magnetic orders are tried wherever a moment survives, and the relaxation keeps the starting symmetry unless such an order lowers it. All this is at 0 K, for perfectly ordered crystals, without zero-point energy, spin–orbit coupling or a Hubbard U. VASP gives the energies, forces and stresses, and our own optimiser moves the atoms and the cell, with the stress corrected for the finite cutoff.", "caveats": ["Spin–orbit coupling, which is left out, may narrow this gap. In our tests on 266 insulators with bismuth, pooled over methods from PBE and r²SCAN to hybrids and G₀W₀, it took 0.45 eV off the gap in the median, and up to 1.7."]}, "structure": {"origin_choice": 2, "cell": {"a": 3.91, "c": 7.346}, "sites": [["Bi", "2c", 0.25, 0.25, 0.1725], ["O", "2a", 0.75, 0.25, 0], ["Cl", "2c", 0.25, 0.25, 0.6466]], "relaxed_in": "vdW-DF3-opt2", "starting_structure": "a measured one from the Crystallography Open Database", "before_relaxation": {"space_group": "P4/nmm", "origin_choice": 2, "cell": {"a": 3.886, "c": 7.349}, "sites": [["Bi", "2c", 0.25, 0.25, 0.171], ["O", "2a", 0.75, 0.25, 0], ["Cl", "2c", 0.25, 0.25, 0.6472]]}}, "values": {"volume_Å3_per_atom": 18.71, "density_g_per_cm3": 7.7, "formation_energy_eV_per_atom": -1.465, "band_gap_eV": 2.6, "least_direct_gap_eV": 2.91, "magnetic_order": "none"}, "measured": ["Measured at an unlisted temperature: a = 3.886 Å and c = 7.349 Å (Biswas et al., Crystal Growth & Design, 2013; COD 4509949). The relaxed volume is 1.2% larger. In the measured cell, the relaxed fractional coordinates put every atom within 0.02 Å of its measured place."], "notes_on_the_results": {"notes": ["Relaxed BiOCl: space group P4/nmm, 6 atoms in the primitive cell, 18.71 Å³ per atom, 7.70 g/cm³", "Neighbours: Bi has 4 O at 2.33 Å and 5 Cl (4 at 3.07 and 1 at 3.48 Å) [1 more Cl at 3.86 Å]. O has 4 Bi at 2.33 Å. Cl has 5 Bi (4 at 3.07 and 1 at 3.48 Å). The shortest Bi–Bi distance is 3.75 Å.", "The strongest bonds, judged by their lengths, form layers, and the shortest contact between those is Bi–Cl at 3.48 Å.", "Formation energy: −1.465 eV per atom, from rhombohedral Bi (space group R-3m), O₂ molecules and Cl₂ molecules.", "Magnetism: no moments survive from a start with parallel spins.", "Band gap (vdW-DF3-opt2): 2.60 eV, indirect, from a point near k = (0.43, 0, 0.5) to Z. The least direct gap is 2.91 eV, at Z. Spin–orbit coupling, which is left out, may narrow this gap. In our tests on 266 insulators with bismuth, pooled over methods from PBE and r²SCAN to hybrids and G₀W₀, it took 0.45 eV off the gap in the median, and up to 1.7. Here k is in the reciprocal axes of the conventional cell."]}, "run_times": {"this_calculation": ["VASP, vdW-DF3-opt2 single point (6 atoms, 75 k-points, spin-polarised, light settings): 31 s on 16 vCPUs (AMD EPYC).", "The learned potential PET-OMat, finite-difference Hessian to precondition DFT's relaxation, 2 runs (6 atoms): 11 to 14 s each on 4 vCPUs (Intel Xeon).", "VASP, vdW-DF3-opt2 relaxation, 2 runs (6 atoms): 1.8 min (75 k-points, 5 steps) and 1.9 min (192 k-points, 3 steps) on 16 vCPUs.", "VASP, vdW-DF3-opt2 single point with band energies (6 atoms, 72 k-points, bands at 136 k-points): 81 s on 16 vCPUs (AMD EPYC).", "Together these used 91 vCPU-minutes."]}}